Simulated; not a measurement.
{"formula": "CuCrO2", "space_group": "R-3m", "property": "relaxed structure and formation energy", "method": {"name": "r²SCAN+U (U = 1 eV on Cr)", "program": "dft", "known_error": "On oxides and halides with a U in our tests, it missed measured formation enthalpies by 0.03 eV per atom and volumes by 1% on average. Its competing phases and elements may have used any of our builds. Put on one zero, their energies agreed within 0.13 meV per atom in nine of ten, but about one magnetic run in fifty ended in another state."}, "notes": ["A learned potential took the relaxation's first steps, and DFT finished it. No distortion of lower symmetry was looked for, except any that an order of spins or orbitals brings, so the crystal may be unstable against one.", "The hull is built from a list of measured and predicted phases of these elements, in the same method. Most of those were relaxed by a learned potential and then loosely by DFT, which in a few left the potential's cell as it was.", "The energies of the metals with a U, and of O₂, F₂ and Cl₂, each have a shift that is fitted to measured formation enthalpies.", "The formation energy is relative to fcc Cu, Cr's fitted energy and O₂'s fitted energy.", "r²SCAN binds monovalent Cu in oxides too weakly against divalent Cu and the metal, by about 0.1 eV for each Cu atom in our test against measurement. So it makes Cu₂O unstable against CuO and Cu, though the real one is stable.", "Its gap is called direct or indirect in the zone of the magnetic cell, which is twice as large as the crystal's primitive cell and folds its bands.", "In our tests on oxides, the gap in r²SCAN with a U missed measured ones by 0.5 eV on average, and was about as often too wide as too narrow.", "r²SCAN+U can choose the wrong magnetic order, or give one to a crystal that really has none."], "caution": "Some of these results are doubtful; see the notes after them.", "values": {"formation_energy_eV_per_atom": -1.745, "energy_above_hull_meV_per_atom": 0, "band_gap_eV": 2.03, "gap_is_direct": false, "least_direct_gap_eV": 2.25, "density_g_per_cm3": 5.62, "volume_Å3_per_atom": 10.9, "magnetic_order": "antiferromagnetic", "kind_of_order_is_decided_in_this_method": true, "net_moment_μB_per_formula_unit": 0.0, "dimensions_of_bonding": 3, "is_polar": false, "nearest_neighbours_Å": {"Cu–O": 1.84, "Cr–O": 1.99}, "neighbours": {"Cu": "2 O at 1.84 Å (180° apart)", "Cr": "6 O at 1.99 Å [CrO₆ octahedron, angles 84 to 96°]", "O": "1 Cu at 1.84 Å and 3 Cr at 1.99 Å"}, "shortest_distances_of_other_pairs_Å": {"Cu–Cu": 2.97, "Cr–Cr": 2.97, "Cu–Cr": 3.33}, "lowest_mixture_of_other_formulas": [{"formula": "Cr2O3", "space_group": "R-3c", "share_of_atoms": 0.625, "formation_energy_eV_per_atom": -2.375, "structure_is_from": "the Materials Project"}, {"formula": "CuO", "space_group": "C2/c", "share_of_atoms": 0.25, "formation_energy_eV_per_atom": -0.845, "structure_is_from": "the Materials Project"}, {"formula": "Cu", "share_of_atoms": 0.125}], "energy_above_that_mixture_meV_per_atom": -50}, "measured": ["Measured at an unlisted temperature: a = 2.973 Å and c = 17.100 Å (Zeitschrift für Kristallographie 211, 482, 1996; COD 8104066). The relaxed volume is 0.1% smaller. In the measured cell, the relaxed fractional coordinates put every atom within 0.01 Å of its measured place.", "The measured enthalpy of formation is −1.738 eV per atom, at 298 K, by third-law analysis of emf data, taken here to be of the form with space group R-3m (assessed by Schorne-Pinto et al., Thermochimica Acta, 2019).", "The measured least direct gap is 3.24 eV, from a Tauc plot that assumes a direct gap, at room temperature, by diffuse reflectance, on a polycrystal (Majee et al., Journal of Applied Physics, 2017).", "The measured optical gap is 3.1 eV, a direct gap, at an unstated temperature, from a Tauc plot, on a film, taken here to be of the form with space group R-3m (Creissen et al., Chemical Science, 2017).", "The measured magnetic order of its Cr atoms is antiferromagnetic, in a proper screw, k = (0.3298, 0.3298, 0), at 5 K, by neutron diffraction, on a single crystal (Frontzek et al., arXiv:1109.1747, 2011).", "The measured ordered moment of its Cr atoms is 2.8 ± 0.2 μB, the largest moment of an elliptical helix, at 5 K, by neutron diffraction, on a single crystal (Frontzek et al., arXiv:1109.1747, 2011).", "The measured Néel temperature of its Cr atoms is 24.2 K, with order between the layers only below 23.6 K, from the magnetic susceptibility, on a single crystal (Frontzek et al., arXiv:1109.1747, 2011).", "The measured direction of the moments of its Cr atoms is in the (110) plane, rotating as a proper screw, at 5 K, by neutron diffraction, on a single crystal (Frontzek et al., arXiv:1109.1747, 2011).", "The measured Weiss temperature is −211 K (quoted by Baenitz et al., arXiv:2109.02582, 2021).", "The measured bulk modulus is 156.7 GPa, fitted to 23 GPa, beyond the medium's hydrostatic limit, by x-ray diffraction under pressure, on a powder (Garg et al., arXiv:1409.3333, 2014).", "The measured heat capacity is 19.13 J/(K·mol of atoms), at 298 K, by differential scanning calorimetry (Schorne-Pinto et al., Thermochimica Acta, 2019).", "The measured spontaneous polarisation is 0.011 ± 0.0015 μC/cm², in the basal plane, arising with the antiferromagnetic order, at 4.2 K, by electron spin resonance, on a single crystal (Gotovko et al., arXiv:1803.02608, 2018).", "The measured elastic constants are C₁₁ = 242 GPa and C₃₃ = 470 GPa (quoted by Bansal et al., Physical Review B, 2017). In a magnet, the spins and their domains can soften a measured modulus.", "A measured enthalpy of formation is usually for about 298 K, and from the elements in their standard states. It includes zero-point motion and the heat that the compound and its elements take up from 0 K, which a calculated formation energy leaves out.", "A real order can be non-collinear, or repeat over a longer distance than any of the few arrangements that are calculated.", "An ordered moment that is measured by neutrons includes the orbital part, and in an antiferromagnet is lowered by zero-point fluctuations of the spins, while a calculated one is the spin within a sphere.", "Measured: band gap 3.2 eV.", "Measured: formation enthalpy -670.8 kJ/mol (delafossite 3R, powder, 298 K, third-law analysis of literature emf data with measured heat capacity).", "Measured: formation enthalpy -1.738 eV/atom (delafossite 3R, powder, 298 K, third-law analysis of literature emf data with measured heat capacity).", "Measured: volume 10.91 Å³/atom (diffraction)."], "structure": {"cell": {"a": 2.972, "c": 17.095}, "sites": [["Cu", "3a", 0, 0, 0], ["Cr", "3b", 0, 0, 0.5], ["O", "6c", 0, 0, 0.1074]], "relaxed_in": "r²SCAN+U (U = 1 eV on Cr)", "before_relaxation": {"source": "a measured one from the Crystallography Open Database", "space_group": "R-3m", "cell": {"a": 2.973, "c": 17.1}, "sites": [["Cu", "3a", 0, 0, 0], ["Cr", "3b", 0, 0, 0.5], ["O", "6c", 0, 0, 0.1079]]}}, "notes_on_the_results": {"notes": ["Through its 6 O, Cr shares edges with 6 Cr. That count leaves out Cu.", "Another structure of this formula, a measured one (COD 8104065) in space group P6_3/mmc, is level with the crystal, and has nearly the same volume.", "The relaxed crystal is itself among the listed phases, one from the Materials Project, and the Materials Project or the COD lists a sample in its space group.", "In its magnetic order, a distortion strains the crystal by up to 0.7%, which is averaged out in the structure that is given.", "Occupations of the d shells' natural orbitals, out of 1 for each spin, with U = 1 eV on Cr: Cr, majority 0.98 × 3, 0.32, 0.31 and minority 0.24 × 2, 0.09 × 2, 0.08."]}, "run_times": {"relaxation_and_ground_state": ["r²SCAN+U single point, 12 runs: from 4 s (4 atoms, 256 k-points, spin-polarised) to 13 s (4 atoms, 1,323 k-points, spin-polarised) on 4 vCPUs, summing to 1.7 min.", "r²SCAN+U single point, 2 runs (spin-polarised): 4 s (4 atoms, 1,600 k-points) and 15 s (16 atoms, 64 k-points, light settings) on 16 vCPUs.", "r²SCAN+U single point, 2 runs (spin-polarised): 3 s (8 atoms, 800 k-points) and 3 s (16 atoms, 400 k-points) on one H100 GPU.", "r²SCAN+U relaxation, 2 runs (spin-polarised, 6 steps): 7 s (4 atoms, 256 k-points) and 12 s (8 atoms, 100 k-points) on 4 vCPUs (Intel Xeon).", "r²SCAN+U relaxation (16 atoms, 60 k-points, spin-polarised, 5 steps): 4 s on one H100 GPU.", "r²SCAN+U single point with band energies, 3 runs (8 atoms, 800 k-points, spin-polarised): from 21 s (bands at 209 k-points) to 24 s (bands at 11 k-points) on 4 vCPUs, summing to 68 s.", "Together these used 18 vCPU-minutes and 10 s of an H100."]}}